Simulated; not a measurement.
{"material": "Sc₃In on SiGe(001)", "family": "metallic compounds on silicon and germanium", "design": {"semiconductor": "SiGe", "face": "(001)", "contact": "Sc3In"}, "name": "Sc₃In on SiGe(001)", "semiconductor": "SiGe", "semiconductor_face": "(001)", "contact": "Sc3In", "contact_structure": "relaxed from COD 2310365", "contact_space_group": "P6_3/mmc", "spin": "none, so any magnetic order is left out", "terminating_element": null, "segregated_element": null, "method": "Periodic cells of alternating semiconductor and contact, each with two interfaces and its own orientation of the contact, which takes the strain. The learned potential PET-MAD chose each cell's endings and arrangement. Our DFT code then relaxed all but the semiconductor's middle in r²SCAN (PAW, 480 eV). A barrier joins r²SCAN's Fermi level to the bulk's HSE06 band edges through the electrostatic potential in that middle, with spin–orbit coupling in the valence edge. It and the interface energy are means of the cell's two interfaces. The interface energy is against the bulk semiconductor and the strained contact, whose strain energy is the learned potential's, at the chemical potentials given, which are in the middle of any range that is left free, and against the pure element for any added atoms. That with no reservoir has each cell at the potentials that favour it least, of those that the two crystals allow. A relaxation has settled once its forces are under 0.12 eV/Å and the next step promises under 0.03 eV, or once they are under 0.35 eV/Å and two steps have gained under 0.03 eV.", "check_against_measurements": {"summary": "This method failed its comparison with measurements on such contacts. Against published barriers of 12 compound contacts on Si and Ge, half of them sputtered nitrides and most with one reading, it was 0.30 eV off (root mean square). The difference between two contacts was 0.36 eV off, which is worse than the 0.26 eV of predicting none, and had the right sign in only 7 of 18 pairs that differ by 0.2 eV or more. Three of the nitrides, including the worst miss, had an amorphous layer at the interface, which the calculation lacks, but it fails without them too. SiGe and interface energies are unchecked. So these values are this method's, and aren't known to be a real contact's.", "properties": {}}, "notes": ["every interface is clean and at 0 K; the search lets the outer 3 to 4 Å of each crystal mix, which for a reactive metal can take up most or all of the contact, as that may be only 11 Å thick", "the search is short and can miss the lowest arrangement, and the barriers have no image lowering or band bending", "the k-mesh is shifted to leave out the zone's centre, so states at a band's very edge aren't sampled; a negative barrier means that the Fermi level lies in the band, and its size is rough", "VASP supplied the band edges' small steps from the k-mesh to the true extrema, and the spin–orbit shift", "SiGe is an ordered crystal, which stands for the alloy with equal parts"], "caution": "Some of these results are doubtful; see the notes after them.", "electron_barrier_eV": 0.28, "hole_barrier_eV": 0.75, "hse06_band_gap_eV": 1.03, "interface_energy_J_per_m2": -1.23, "interface_energy_with_no_reservoir_J_per_m2": -1.01, "values_are": "means over the cells", "cells_without_a_result": 0, "barrier_standard_error_eV": 0.1, "barrier_standard_error_is": "from the 0.14 eV by which such a contact's cells usually scatter", "chemical_potentials_against_the_elements_eV": {"Si": 0.01, "Ge": 0.01, "Sc": -0.24, "In": -0.74}, "cells": [{"contact_face": "(10-10)", "contact_strains_percent": [6.3, 1.3], "area_angstrom2": 107.6, "formula": "Ge63In12Sc47Si63", "electron_barrier_eV": 0.26, "hole_barrier_eV": 0.77, "interface_energy_J_per_m2": -1.27, "k_mesh": [4, 2, 1], "largest_force_eV_per_angstrom": 0.054, "relaxation_settled": true, "thickest_mixed_layer_angstrom": 4.4, "contact_atoms": 59, "contact_atoms_over_3.6_angstrom_from_the_semiconductors": 11, "structure_from_the_learned_potential": {"lattice_angstrom": [[3.921, 7.841, 0.0], [-11.762, 3.921, 0.0], [5.443, -0.549, 36.97]], "species": ["In", "Si", "In", "In", "Sc", "Si", "Sc", "Sc", "Sc", "Si", "Sc", "Sc", "Sc", "Si", "Si", "Si", "Si", "Sc", "Sc", "Sc", "Sc", "Sc", "Ge", "Sc", "Ge", "Sc", "Ge", "Ge", "Ge", "Ge", "Ge", "Si", "Si", "Si", "Si", "Si", "Si", "Si", "Ge", "Ge", "Ge", "Ge", "Ge", "Ge", "Ge", "Si", "Si", "Si", "Si", "Si", "Si", "Si", "Ge", "Ge", "Ge", "Ge", "Ge", "Ge", "Ge", "Si", "Si", "Si", "Si", "Si", "Si", "Si", "Ge", "Ge", "Ge", "Ge", "Ge", "Ge", "Ge", "Si", "Si", "Si", "Si", "Si", "Si", "Si", "Ge", "Ge", "Ge", "Ge", "Ge", "Ge", "Ge", "Si", "Si", "Si", "Si", "Si", "Si", "Si", "Ge", "Ge", "Ge", "Ge", "Ge", "Ge", "Ge", "Si", "Si", "Si", "Si", "Si", "Si", "Si", "Ge", "Ge", "Ge", "Ge", "Ge", "Ge", "Ge", "Si", "Si", "Si", "Si", "Si", "Si", "Si", "Ge", "Ge", "Ge", "Ge", "Ge", "Ge", "Ge", "Si", "Si", "Si", "Si", "Sc", "Si", "Si", "Sc", "Sc", "Sc", "Sc", "Sc", "Sc", "Ge", "Si", "Ge", "Sc", "Sc", "Sc", "Ge", "Sc", "Sc", "Ge", "Ge", "Ge", "Sc", "Sc", "Ge", "Sc", "In", "In", "In", "In", "In", "In", "Sc", "Sc", "Sc", "Sc", "Sc", "Sc", "Sc", "Sc", "Sc", "Sc", "Sc", "Sc", "Sc", "Sc", "Sc", "Sc", "Sc", "Sc", "In", "In", "In"], "cartesian_positions_angstrom": [[-8.39, 5.401, -15.199], [-7.837, 10.802, -14.937], [-1.962, 0.913, -14.864], [-1.876, 6.605, -14.019], [-1.396, 3.663, -14.093], [-4.975, 7.526, -14.227], [-7.619, 8.115, -14.34], [-5.199, 10.52, -13.878], [-5.684, 4.883, -13.974], [1.443, 3.445, -14.501], [-4.594, 1.509, -13.57], [1.383, 6.063, -13.847], [0.646, 1.167, -13.187], [-3.235, 8.808, -13.086], [-8.163, 5.31, -12.558], [-7.679, 10.143, -12.522], [-3.672, 3.718, -12.449], [-5.984, 7.838, -11.533], [-1.693, 4.255, -10.727], [-9.528, 7.831, -11.606], [-1.871, 7.619, -10.909], [-6.105, 4.025, -10.919], [-4.003, 5.953, -11.626], [2.23, 7.85, -11.118], [-3.902, 1.933, -10.663], [-9.8, 3.836, -10.768], [0.339, 5.944, -11.198], [-3.958, 9.665, -10.653], [0.102, 2.103, -10.621], [-7.816, 6.009, -10.228], [-7.782, 9.641, -10.113], [-2.726, 5.924, -8.894], [-1.957, 9.776, -9.073], [-1.922, 1.972, -9.102], [-5.1, 5.906, -9.068], [1.798, 5.815, -9.149], [-9.855, 5.966, -8.982], [-5.749, 9.711, -8.864], [-1.979, 7.835, -7.614], [-1.984, 3.947, -7.646], [-5.847, 3.962, -7.715], [1.944, 7.807, -7.706], [-5.821, 7.72, -7.581], [-9.791, 3.944, -7.593], [1.916, 3.971, -7.577], [-0.023, -0.005, -6.267], [-0.043, 3.929, -6.231], [-7.797, 3.938, -6.272], [-7.83, 7.833, -6.255], [0.004, 7.843, -6.274], [-3.934, 3.891, -6.259], [-3.904, 7.861, -6.191], [0.0, 1.96, -4.852], [0.0, 5.881, -4.852], [-7.841, 5.881, -4.852], [-7.841, 9.802, -4.852], [-3.921, 1.96, -4.852], [-3.921, 5.881, -4.852], [-3.921, 9.802, -4.852], [-5.881, 9.802, -3.465], [-9.802, 5.881, -3.465], [-5.881, 1.96, -3.465], [-5.881, 5.881, -3.465], [1.96, 5.881, -3.465], [-1.96, 1.96, -3.465], [-1.96, 5.881, -3.465], [-9.802, 3.921, -2.079], [1.96, 3.921, -2.079], [-5.881, 3.921, -2.079], [-5.881, 7.841, -2.079], [1.96, 7.841, -2.079], [-1.96, 3.921, -2.079], [-1.96, 7.841, -2.079], [-3.921, 7.841, -0.693], [-7.841, 3.921, -0.693], [0.0, 7.841, -0.693], [-3.921, 3.921, -0.693], [-7.841, 7.841, -0.693], [0.0, 0.0, -0.693], [0.0, 3.921, -0.693], [-3.921, 9.802, 0.693], [-7.841, 5.881, 0.693], [-3.921, 1.96, 0.693], [-3.921, 5.881, 0.693], [-7.841, 9.802, 0.693], [0.0, 1.96, 0.693], [0.0, 5.881, 0.693], [-1.96, 5.881, 2.079], [-5.881, 1.96, 2.079], [1.96, 5.881, 2.079], [-1.96, 1.96, 2.079], [-5.881, 5.881, 2.079], [-5.881, 9.802, 2.079], [-9.802, 5.881, 2.079], [-1.96, 7.841, 3.465], [-5.881, 3.921, 3.465], [1.96, 7.841, 3.465], [-1.96, 3.921, 3.465], [-5.881, 7.841, 3.465], [-9.802, 3.921, 3.465], [1.96, 3.921, 3.465], [0.0, 3.921, 4.852], [0.0, 7.841, 4.852], [-7.841, 7.841, 4.852], [0.0, 0.0, 4.852], [-3.921, 3.921, 4.852], [-3.921, 7.841, 4.852], [-7.841, 3.921, 4.852], [0.032, 5.884, 6.282], [-3.913, 1.944, 6.217], [-7.857, 9.805, 6.26], [0.035, 1.953, 6.22], [-3.946, 5.894, 6.265], [-3.953, 9.796, 6.207], [-7.833, 5.888, 6.252], [-1.934, 1.855, 7.569], [-5.906, 1.932, 7.55], [-5.887, 9.838, 7.618], [-1.966, 5.917, 7.627], [-9.787, 5.883, 7.636], [1.982, 5.854, 7.742], [-5.899, 5.976, 7.698], [-2.019, 3.842, 8.838], [-1.911, 7.897, 9.04], [-9.839, 3.932, 9.048], [-9.576, 7.75, 9.101], [2.035, 7.879, 9.144], [-6.024, 3.861, 8.922], [-5.972, 8.019, 9.12], [-0.034, 3.783, 10.21], [0.001, 7.885, 10.606], [-7.944, 3.914, 10.57], [-3.874, 7.906, 10.577], [-2.103, 5.696, 11.016], [-7.736, 11.695, 10.773], [-3.981, 3.757, 10.26], [-5.88, 5.982, 10.782], [1.954, 5.774, 11.026], [-5.908, 2.01, 11.344], [-9.928, 6.08, 11.51], [-1.907, 2.064, 11.567], [-5.855, 9.68, 11.714], [-0.031, 4.324, 12.6], [-7.653, 7.465, 12.499], [-4.51, 4.346, 12.634], [-0.043, 7.233, 13.224], [-3.945, 7.2, 13.233], [-7.31, 4.431, 13.142], [2.859, 7.68, 13.212], [-2.29, 4.408, 14.205], [2.363, 4.998, 14.101], [-2.665, 1.654, 14.208], [-8.917, 6.227, 14.295], [-4.422, 9.854, 14.164], [0.104, 2.264, 14.742], [-5.399, 2.058, 14.652], [-2.034, 7.159, 15.108], [-6.474, 7.887, 14.948], [-7.182, 10.953, 15.284], [0.039, 5.527, 15.742], [-5.236, 5.078, 15.328], [-2.273, 2.102, 16.882], [-8.825, 7.29, 16.993], [-3.756, 8.704, 16.903], [2.124, 6.612, 17.589], [-8.222, 4.128, 16.311], [-2.766, 5.4, 17.182], [-5.229, 3.256, 17.657], [0.19, 3.934, 18.044], [-6.647, 9.481, 17.796], [-0.802, 7.936, 17.452], [0.537, 0.902, 17.911], [-5.874, 6.409, 17.814], [-2.546, 3.19, 19.552], [2.491, 4.942, 20.332], [-3.87, 10.326, 19.577], [2.101, 8.178, 20.868], [-8.558, 5.696, 19.483], [-3.402, 7.045, 19.744], [-5.615, 4.694, 20.587], [-0.477, 6.106, 20.195], [-6.759, 11.05, 20.586], [-0.915, 9.17, 20.114], [0.426, 2.485, 20.622], [-6.247, 7.971, 20.367]]}, "structure_relaxed_in_r2scan": {"lattice_angstrom": [[3.921, 7.841, 0.0], [-11.762, 3.921, 0.0], [5.28, -0.541, 36.97]], "species": ["In", "Si", "In", "In", "Sc", "Si", "Sc", "Sc", "Sc", "Si", "Sc", "Sc", "Sc", "Si", "Si", "Si", "Si", "Sc", "Sc", "Sc", "Sc", "Sc", "Ge", "Sc", "Ge", "Sc", "Ge", "Ge", "Ge", "Ge", "Ge", "Si", "Si", "Si", "Si", "Si", "Si", "Si", "Ge", "Ge", "Ge", "Ge", "Ge", "Ge", "Ge", "Si", "Si", "Si", "Si", "Si", "Si", "Si", "Ge", "Ge", "Ge", "Ge", "Ge", "Ge", "Ge", "Si", "Si", "Si", "Si", "Si", "Si", "Si", "Ge", "Ge", "Ge", "Ge", "Ge", "Ge", "Ge", "Si", "Si", "Si", "Si", "Si", "Si", "Si", "Ge", "Ge", "Ge", "Ge", "Ge", "Ge", "Ge", "Si", "Si", "Si", "Si", "Si", "Si", "Si", "Ge", "Ge", "Ge", "Ge", "Ge", "Ge", "Ge", "Si", "Si", "Si", "Si", "Si", "Si", "Si", "Ge", "Ge", "Ge", "Ge", "Ge", "Ge", "Ge", "Si", "Si", "Si", "Si", "Si", "Si", "Si", "Ge", "Ge", "Ge", "Ge", "Ge", "Ge", "Ge", "Si", "Si", "Si", "Si", "Sc", "Si", "Si", "Sc", "Sc", "Sc", "Sc", "Sc", "Sc", "Ge", "Si", "Ge", "Sc", "Sc", "Sc", "Ge", "Sc", "Sc", "Ge", "Ge", "Ge", "Sc", "Sc", "Ge", "Sc", "In", "In", "In", "In", "In", "In", "Sc", "Sc", "Sc", "Sc", "Sc", "Sc", "Sc", "Sc", "Sc", "Sc", "Sc", "Sc", "Sc", "Sc", "Sc", "Sc", "Sc", "Sc", "In", "In", "In"], "cartesian_positions_angstrom": [[-8.339, 5.357, -15.145], [-7.799, 10.76, -14.926], [-1.892, 0.861, -14.888], [-1.769, 6.581, -14.052], [-1.38, 3.622, -14.105], [-4.934, 7.483, -14.112], [-7.581, 8.079, -14.272], [-5.172, 10.479, -13.761], [-5.66, 4.832, -13.895], [1.463, 3.429, -14.514], [-4.463, 1.444, -13.517], [1.433, 6.033, -13.838], [0.676, 1.158, -13.184], [-3.105, 8.809, -13.119], [-8.127, 5.34, -12.478], [-7.674, 10.119, -12.495], [-3.64, 3.672, -12.408], [-6.055, 7.733, -11.429], [-1.651, 4.242, -10.687], [-9.507, 7.818, -11.588], [-1.874, 7.605, -10.876], [-6.107, 4.053, -10.843], [-3.877, 6.034, -12.005], [2.241, 7.848, -11.139], [-3.898, 1.954, -10.612], [-9.819, 3.837, -10.746], [0.32, 5.951, -11.227], [-4.021, 9.637, -10.643], [0.118, 2.094, -10.609], [-7.85, 5.993, -10.14], [-7.806, 9.634, -10.085], [-2.739, 5.936, -8.857], [-1.978, 9.794, -9.073], [-1.931, 1.964, -9.086], [-5.11, 5.928, -9.06], [1.785, 5.828, -9.128], [-9.886, 5.94, -8.92], [-5.767, 9.725, -8.842], [-1.978, 7.842, -7.607], [-1.992, 3.953, -7.632], [-5.876, 3.995, -7.71], [1.941, 7.813, -7.692], [-5.825, 7.729, -7.577], [-9.812, 3.931, -7.554], [1.903, 3.972, -7.576], [-0.035, -0.005, -6.247], [-0.042, 3.928, -6.221], [-7.815, 3.933, -6.256], [-7.842, 7.833, -6.25], [0.004, 7.851, -6.26], [-3.95, 3.89, -6.257], [-3.907, 7.861, -6.188], [0.0, 1.96, -4.852], [0.0, 5.881, -4.852], [-7.841, 5.881, -4.852], [-7.841, 9.802, -4.852], [-3.921, 1.96, -4.852], [-3.921, 5.881, -4.852], [-3.921, 9.802, -4.852], [-5.881, 9.802, -3.465], [-9.802, 5.881, -3.465], [-5.881, 1.96, -3.465], [-5.881, 5.881, -3.465], [1.96, 5.881, -3.465], [-1.96, 1.96, -3.465], [-1.96, 5.881, -3.465], [-9.802, 3.921, -2.079], [1.96, 3.921, -2.079], [-5.881, 3.921, -2.079], [-5.881, 7.841, -2.079], [1.96, 7.841, -2.079], [-1.96, 3.921, -2.079], [-1.96, 7.841, -2.079], [-3.921, 7.841, -0.693], [-7.841, 3.921, -0.693], [0.0, 7.841, -0.693], [-3.921, 3.921, -0.693], [-7.841, 7.841, -0.693], [0.0, 0.0, -0.693], [0.0, 3.921, -0.693], [-3.921, 9.802, 0.693], [-7.841, 5.881, 0.693], [-3.921, 1.96, 0.693], [-3.921, 5.881, 0.693], [-7.841, 9.802, 0.693], [0.0, 1.96, 0.693], [0.0, 5.881, 0.693], [-1.96, 5.881, 2.079], [-5.881, 1.96, 2.079], [1.96, 5.881, 2.079], [-1.96, 1.96, 2.079], [-5.881, 5.881, 2.079], [-5.881, 9.802, 2.079], [-9.802, 5.881, 2.079], [-1.96, 7.841, 3.465], [-5.881, 3.921, 3.465], [1.96, 7.841, 3.465], [-1.96, 3.921, 3.465], [-5.881, 7.841, 3.465], [-9.802, 3.921, 3.465], [1.96, 3.921, 3.465], [0.0, 3.921, 4.852], [0.0, 7.841, 4.852], [-7.841, 7.841, 4.852], [0.0, 0.0, 4.852], [-3.921, 3.921, 4.852], [-3.921, 7.841, 4.852], [-7.841, 3.921, 4.852], [0.045, 5.888, 6.285], [-3.908, 1.947, 6.221], [-7.852, 9.805, 6.259], [0.04, 1.956, 6.225], [-3.947, 5.894, 6.261], [-3.941, 9.796, 6.194], [-7.829, 5.888, 6.241], [-1.931, 1.885, 7.578], [-5.902, 1.946, 7.541], [-5.866, 9.856, 7.594], [-1.963, 5.936, 7.608], [-9.775, 5.884, 7.627], [1.994, 5.859, 7.742], [-5.896, 5.996, 7.674], [-2.021, 3.869, 8.871], [-1.923, 7.901, 9.033], [-9.85, 3.934, 9.039], [-9.562, 7.751, 9.095], [2.051, 7.889, 9.144], [-6.042, 3.88, 8.914], [-5.977, 8.03, 9.092], [-0.007, 3.742, 10.207], [-0.011, 7.856, 10.615], [-7.97, 3.916, 10.593], [-3.879, 7.869, 10.557], [-2.063, 5.715, 10.994], [-7.714, 11.707, 10.803], [-3.994, 3.722, 10.275], [-5.898, 5.973, 10.722], [1.915, 5.786, 10.997], [-5.92, 1.964, 11.295], [-9.884, 6.059, 11.484], [-1.878, 2.028, 11.527], [-5.819, 9.663, 11.64], [-0.031, 4.312, 12.566], [-7.611, 7.486, 12.482], [-4.505, 4.43, 12.584], [-0.06, 7.219, 13.208], [-3.914, 7.228, 13.192], [-7.289, 4.447, 13.125], [2.781, 7.659, 13.227], [-2.27, 4.376, 14.168], [2.347, 4.962, 14.075], [-2.678, 1.632, 14.224], [-8.904, 6.208, 14.306], [-4.366, 9.859, 14.108], [0.103, 2.254, 14.792], [-5.419, 2.053, 14.644], [-2.023, 7.13, 15.102], [-6.463, 7.928, 14.957], [-7.18, 10.977, 15.25], [0.056, 5.553, 15.752], [-5.23, 5.066, 15.329], [-2.309, 2.07, 16.916], [-8.87, 7.347, 16.976], [-3.772, 8.686, 16.884], [2.112, 6.644, 17.681], [-8.234, 4.117, 16.242], [-2.81, 5.375, 17.167], [-5.271, 3.258, 17.658], [0.125, 3.974, 18.062], [-6.651, 9.493, 17.759], [-0.851, 7.907, 17.513], [0.555, 0.918, 17.839], [-5.897, 6.418, 17.804], [-2.601, 3.189, 19.589], [2.466, 4.904, 20.265], [-3.937, 10.317, 19.562], [2.007, 8.188, 21.002], [-8.591, 5.675, 19.452], [-3.47, 6.997, 19.773], [-5.689, 4.658, 20.617], [-0.537, 6.054, 20.312], [-6.895, 11.095, 20.528], [-0.983, 9.145, 20.184], [0.414, 2.48, 20.648], [-6.322, 7.978, 20.365]]}}, {"contact_face": "(10-11)", "contact_strains_percent": [1.3, -7.0], "area_angstrom2": 92.2, "formula": "Ge55In12Sc47Si48", "electron_barrier_eV": 0.3, "hole_barrier_eV": 0.73, "interface_energy_J_per_m2": -1.19, "depth_of_the_deepest_atom_whose_bonding_differs_from_the_bulks_angstrom": 5.5, "k_mesh": [4, 2, 1], "largest_force_eV_per_angstrom": 0.117, "relaxation_settled": true, "thickest_mixed_layer_angstrom": 4.6, "contact_atoms": 59, "contact_atoms_over_3.6_angstrom_from_the_semiconductors": 19, "structure_from_the_learned_potential": {"lattice_angstrom": [[-7.841, 0.0, 0.0], [-3.921, -11.762, 0.0], [-0.649, -3.24, 37.473]], "species": ["In", "In", "Sc", "In", "In", "Sc", "Sc", "Sc", "Ge", "Ge", "Sc", "Sc", "Ge", "Sc", "Ge", "Sc", "Ge", "Sc", "Sc", "Sc", "Sc", "Ge", "Si", "Si", "Sc", "Si", "Si", "Si", "Si", "Sc", "Ge", "Ge", "Ge", "Ge", "Ge", "Ge", "Si", "Si", "Si", "Si", "Si", "Si", "Ge", "Ge", "Ge", "Ge", "Ge", "Ge", "Si", "Si", "Si", "Si", "Si", "Si", "Ge", "Ge", "Ge", "Ge", "Ge", "Ge", "Si", "Si", "Si", "Si", "Si", "Si", "Ge", "Ge", "Ge", "Ge", "Ge", "Ge", "Si", "Si", "Si", "Si", "Si", "Si", "Ge", "Ge", "Ge", "Ge", "Ge", "Ge", "Si", "Si", "Si", "Si", "Si", "Si", "Ge", "Ge", "Ge", "Ge", "Ge", "Ge", "Si", "Si", "Si", "Si", "Si", "Si", "Ge", "Ge", "Ge", "Ge", "Ge", "Ge", "Si", "Sc", "Si", "Si", "Sc", "Si", "Si", "Si", "Sc", "Ge", "Ge", "Sc", "Sc", "Sc", "Sc", "Ge", "Sc", "Ge", "Sc", "Ge", "Ge", "Sc", "Sc", "Ge", "Sc", "In", "In", "Sc", "In", "In", "Sc", "Sc", "Sc", "Sc", "Sc", "Sc", "Sc", "Sc", "Sc", "Sc", "In", "In", "In", "In", "Sc", "Sc", "Sc", "Sc", "Sc", "Sc", "Sc", "Sc", "Sc", "Sc"], "cartesian_positions_angstrom": [[-3.285, -9.245, -14.958], [-5.278, -3.567, -14.642], [-4.57, -6.715, -13.802], [-7.174, -7.6, -14.155], [-1.296, -1.494, -13.839], [-6.729, 0.075, -13.267], [-5.72, -10.219, -13.722], [-7.537, -4.748, -13.233], [-8.1, -10.771, -12.67], [-2.4, -5.702, -12.798], [-4.123, -1.639, -12.788], [-9.473, -8.437, -12.497], [-6.708, -2.18, -11.474], [-4.733, -4.393, -11.289], [-4.015, -9.689, -11.491], [-1.737, -3.31, -11.491], [-8.28, -6.111, -10.859], [-6.477, -8.317, -11.091], [-1.85, 0.075, -10.835], [-3.504, -7.089, -10.484], [-9.359, -11.375, -10.359], [-3.701, -1.973, -10.171], [-5.902, -6.022, -9.412], [-9.038, -8.84, -9.644], [-7.621, -3.864, -9.424], [-2.175, -5.275, -9.24], [-5.735, -2.048, -8.986], [-1.667, -1.939, -8.916], [-6.943, -9.938, -9.063], [-3.815, -9.737, -8.592], [-6.004, -7.893, -7.834], [-9.831, -7.431, -7.807], [-9.834, -11.742, -7.655], [-5.712, -4.117, -7.609], [-1.976, 0.068, -7.639], [-1.89, -3.771, -7.428], [-7.906, -7.793, -6.311], [-7.704, -3.926, -6.2], [-3.956, -7.86, -6.369], [-3.872, -3.924, -6.168], [-3.962, -0.002, -6.256], [0.005, 0.002, -6.239], [-7.841, -5.881, -4.852], [-7.841, -1.96, -4.852], [-3.921, -5.881, -4.852], [-3.921, -1.96, -4.852], [-7.841, -9.802, -4.852], [-3.921, -9.802, -4.852], [-5.881, -9.802, -3.465], [-5.881, -5.881, -3.465], [-9.802, -9.802, -3.465], [-1.96, -5.881, -3.465], [-1.96, -1.96, -3.465], [-5.881, -1.96, -3.465], [-5.881, -7.841, -2.079], [-5.881, -3.921, -2.079], [-9.802, -7.841, -2.079], [-1.96, -3.921, -2.079], [-5.881, -11.762, -2.079], [-9.802, -11.762, -2.079], [-3.921, -11.762, -0.693], [-3.921, -7.841, -0.693], [-7.841, -11.762, -0.693], [-7.841, -7.841, -0.693], [-7.841, -3.921, -0.693], [-3.921, -3.921, -0.693], [-3.921, -9.802, 0.693], [-3.921, -5.881, 0.693], [-7.841, -9.802, 0.693], [-7.841, -5.881, 0.693], [-7.841, -1.96, 0.693], [-3.921, -1.96, 0.693], [-5.881, -1.96, 2.079], [-9.802, -9.802, 2.079], [-1.96, -1.96, 2.079], [-5.881, -9.802, 2.079], [-5.881, -5.881, 2.079], [-1.96, -5.881, 2.079], [-9.802, -11.762, 3.465], [-9.802, -7.841, 3.465], [-5.881, -11.762, 3.465], [-5.881, -7.841, 3.465], [-5.881, -3.921, 3.465], [-1.96, -3.921, 3.465], [-3.921, -3.921, 4.852], [-7.841, -11.762, 4.852], [-7.841, -3.921, 4.852], [-3.921, -11.762, 4.852], [-3.921, -7.841, 4.852], [-7.841, -7.841, 4.852], [-3.839, -1.956, 6.259], [-7.872, -9.817, 6.223], [-7.699, -1.954, 6.293], [-4.034, -9.833, 6.206], [-3.972, -5.865, 6.24], [-7.865, -5.862, 6.247], [-9.898, -9.904, 7.5], [-2.01, -5.773, 7.611], [-5.956, -9.874, 7.664], [-5.922, -5.872, 7.651], [-1.846, -1.887, 7.631], [-5.715, -2.0, 7.79], [-9.997, -7.92, 8.746], [-5.996, -7.876, 8.959], [-2.007, -3.748, 9.074], [-9.752, -11.685, 9.123], [-6.066, -11.778, 9.166], [-5.82, -4.052, 9.24], [-8.074, -8.267, 10.177], [-3.989, -2.101, 10.325], [-4.043, -7.845, 10.345], [-3.951, -11.765, 10.369], [-9.797, -5.993, 10.594], [-7.866, -3.983, 10.531], [-8.128, -10.578, 10.686], [-4.422, -4.683, 11.313], [-6.775, -6.354, 11.619], [-3.748, -9.691, 11.833], [-7.778, -2.0, 11.979], [-6.02, -11.562, 12.095], [-5.849, -0.135, 12.367], [-2.075, -3.663, 12.712], [-8.985, -8.897, 12.813], [-6.101, -8.914, 12.883], [-3.945, -6.873, 12.945], [-9.099, -6.241, 13.273], [-5.54, -3.363, 13.362], [-3.63, -1.455, 13.416], [-10.515, -11.16, 14.8], [-0.828, -1.279, 14.67], [-6.943, -7.172, 14.868], [-4.855, -5.495, 15.014], [-7.865, -10.952, 15.137], [-5.138, -9.882, 15.315], [-7.473, -4.027, 15.491], [-2.267, -5.283, 15.705], [-9.29, -8.196, 16.233], [-3.296, -2.34, 16.051], [-6.091, -1.445, 16.608], [-4.32, -7.404, 16.939], [-5.148, -4.446, 17.431], [-10.895, -10.393, 17.379], [-0.919, -2.976, 17.868], [-6.886, -8.965, 17.877], [-7.77, -6.017, 17.942], [-5.877, -11.845, 17.659], [-3.919, -2.229, 19.113], [-9.853, -8.075, 19.292], [-2.697, -5.185, 19.076], [-8.618, -11.094, 19.172], [-6.554, -3.7, 19.916], [-4.606, -9.58, 19.783], [-5.311, -6.708, 19.878], [-7.242, -0.807, 19.624], [-1.376, -2.993, 21.106], [-7.349, -8.838, 21.14], [-8.308, -5.918, 21.229], [-2.366, -0.045, 20.888], [-4.218, -4.384, 21.589], [-10.231, -10.131, 21.829], [-3.087, -7.21, 22.582], [-5.135, -1.484, 22.089]]}, "structure_relaxed_in_r2scan": {"lattice_angstrom": [[-7.841, 0.0, 0.0], [-3.921, -11.762, 0.0], [-0.647, -3.334, 37.406]], "species": ["In", "In", "Sc", "In", "In", "Sc", "Sc", "Sc", "Ge", "Ge", "Sc", "Sc", "Ge", "Sc", "Ge", "Sc", "Ge", "Sc", "Sc", "Sc", "Sc", "Ge", "Si", "Si", "Sc", "Si", "Si", "Si", "Si", "Sc", "Ge", "Ge", "Ge", "Ge", "Ge", "Ge", "Si", "Si", "Si", "Si", "Si", "Si", "Ge", "Ge", "Ge", "Ge", "Ge", "Ge", "Si", "Si", "Si", "Si", "Si", "Si", "Ge", "Ge", "Ge", "Ge", "Ge", "Ge", "Si", "Si", "Si", "Si", "Si", "Si", "Ge", "Ge", "Ge", "Ge", "Ge", "Ge", "Si", "Si", "Si", "Si", "Si", "Si", "Ge", "Ge", "Ge", "Ge", "Ge", "Ge", "Si", "Si", "Si", "Si", "Si", "Si", "Ge", "Ge", "Ge", "Ge", "Ge", "Ge", "Si", "Si", "Si", "Si", "Si", "Si", "Ge", "Ge", "Ge", "Ge", "Ge", "Ge", "Si", "Sc", "Si", "Si", "Sc", "Si", "Si", "Si", "Sc", "Ge", "Ge", "Sc", "Sc", "Sc", "Sc", "Ge", "Sc", "Ge", "Sc", "Ge", "Ge", "Sc", "Sc", "Ge", "Sc", "In", "In", "Sc", "In", "In", "Sc", "Sc", "Sc", "Sc", "Sc", "Sc", "Sc", "Sc", "Sc", "Sc", "In", "In", "In", "In", "Sc", "Sc", "Sc", "Sc", "Sc", "Sc", "Sc", "Sc", "Sc", "Sc"], "cartesian_positions_angstrom": [[-3.288, -9.102, -14.922], [-5.338, -3.351, -14.606], [-4.556, -6.496, -13.934], [-7.14, -7.559, -14.089], [-1.297, -1.268, -13.945], [-6.711, 0.172, -13.216], [-5.643, -10.059, -13.593], [-7.483, -4.762, -13.143], [-8.085, -10.583, -12.594], [-2.388, -5.537, -12.772], [-4.056, -1.454, -12.795], [-9.563, -8.341, -12.484], [-6.598, -2.202, -11.486], [-4.599, -4.335, -11.318], [-3.986, -9.623, -11.296], [-1.586, -2.935, -11.646], [-8.553, -6.169, -10.921], [-6.418, -8.056, -10.95], [-1.938, 0.223, -10.74], [-3.371, -7.026, -10.21], [-9.312, -11.248, -10.296], [-3.674, -1.911, -10.16], [-5.668, -5.871, -9.231], [-8.981, -8.66, -9.617], [-7.606, -3.963, -9.486], [-2.321, -4.691, -9.762], [-5.742, -2.042, -9.018], [-1.569, -1.888, -8.953], [-7.003, -9.83, -9.035], [-3.878, -9.756, -8.417], [-5.97, -7.833, -7.807], [-9.844, -7.326, -7.694], [-9.853, -11.77, -7.648], [-5.725, -4.052, -7.565], [-1.987, 0.116, -7.668], [-1.913, -3.826, -7.551], [-7.906, -7.807, -6.303], [-7.759, -3.943, -6.217], [-3.933, -7.848, -6.303], [-3.84, -3.923, -6.178], [-3.952, -0.004, -6.262], [-0.01, -0.011, -6.216], [-7.841, -5.881, -4.852], [-7.841, -1.96, -4.852], [-3.921, -5.881, -4.852], [-3.921, -1.96, -4.852], [-7.841, -9.802, -4.852], [-3.921, -9.802, -4.852], [-5.881, -9.802, -3.465], [-5.881, -5.881, -3.465], [-9.802, -9.802, -3.465], [-1.96, -5.881, -3.465], [-1.96, -1.96, -3.465], [-5.881, -1.96, -3.465], [-5.881, -7.841, -2.079], [-5.881, -3.921, -2.079], [-9.802, -7.841, -2.079], [-1.96, -3.921, -2.079], [-5.881, -11.762, -2.079], [-9.802, -11.762, -2.079], [-3.921, -11.762, -0.693], [-3.921, -7.841, -0.693], [-7.841, -11.762, -0.693], [-7.841, -7.841, -0.693], [-7.841, -3.921, -0.693], [-3.921, -3.921, -0.693], [-3.921, -9.802, 0.693], [-3.921, -5.881, 0.693], [-7.841, -9.802, 0.693], [-7.841, -5.881, 0.693], [-7.841, -1.96, 0.693], [-3.921, -1.96, 0.693], [-5.881, -1.96, 2.079], [-9.802, -9.802, 2.079], [-1.96, -1.96, 2.079], [-5.881, -9.802, 2.079], [-5.881, -5.881, 2.079], [-1.96, -5.881, 2.079], [-9.802, -11.762, 3.465], [-9.802, -7.841, 3.465], [-5.881, -11.762, 3.465], [-5.881, -7.841, 3.465], [-5.881, -3.921, 3.465], [-1.96, -3.921, 3.465], [-3.921, -3.921, 4.852], [-7.841, -11.762, 4.852], [-7.841, -3.921, 4.852], [-3.921, -11.762, 4.852], [-3.921, -7.841, 4.852], [-7.841, -7.841, 4.852], [-3.824, -1.96, 6.26], [-7.856, -9.812, 6.217], [-7.732, -1.964, 6.284], [-4.037, -9.828, 6.194], [-3.951, -5.867, 6.252], [-7.89, -5.852, 6.259], [-9.893, -9.858, 7.465], [-2.013, -5.743, 7.671], [-5.945, -9.881, 7.658], [-5.924, -5.88, 7.63], [-1.849, -1.925, 7.661], [-5.733, -1.986, 7.736], [-10.005, -7.915, 8.762], [-5.978, -7.882, 8.953], [-2.061, -3.72, 9.219], [-9.759, -11.642, 9.058], [-6.056, -11.804, 9.143], [-5.804, -4.051, 9.199], [-8.038, -8.307, 10.17], [-4.131, -1.942, 10.341], [-4.055, -7.838, 10.377], [-3.926, -11.808, 10.306], [-9.712, -6.092, 10.642], [-7.828, -4.056, 10.47], [-8.198, -10.598, 10.709], [-4.434, -4.637, 11.239], [-6.75, -6.39, 11.647], [-3.751, -9.704, 11.821], [-7.754, -1.986, 11.897], [-6.024, -11.534, 12.025], [-5.907, -0.087, 12.428], [-2.132, -3.586, 12.419], [-8.968, -8.838, 12.819], [-6.089, -8.922, 12.924], [-3.909, -6.797, 12.903], [-9.045, -6.124, 13.317], [-5.502, -3.319, 13.361], [-3.609, -1.43, 13.414], [-10.562, -11.037, 14.827], [-0.867, -1.239, 14.654], [-6.94, -7.171, 14.897], [-4.86, -5.476, 14.958], [-7.881, -10.933, 15.116], [-5.209, -9.867, 15.36], [-7.534, -4.007, 15.382], [-2.283, -5.257, 15.729], [-9.306, -8.234, 16.187], [-3.324, -2.317, 16.062], [-6.106, -1.416, 16.549], [-4.29, -7.37, 16.913], [-5.217, -4.431, 17.364], [-10.976, -10.387, 17.42], [-0.916, -2.952, 17.829], [-6.84, -8.933, 17.911], [-7.838, -5.988, 17.918], [-5.94, -11.85, 17.625], [-3.97, -2.212, 19.033], [-9.843, -8.078, 19.22], [-2.736, -5.18, 18.978], [-8.632, -11.071, 19.125], [-6.6, -3.664, 19.876], [-4.611, -9.537, 19.876], [-5.337, -6.676, 19.83], [-7.26, -0.767, 19.617], [-1.403, -2.896, 21.048], [-7.329, -8.788, 21.127], [-8.364, -5.894, 21.121], [-2.422, -0.03, 20.814], [-4.241, -4.387, 21.49], [-10.15, -10.134, 21.777], [-3.108, -7.166, 22.511], [-5.127, -1.519, 22.066]]}}], "notes_on_the_results": {"notes": ["in all of its cells the two crystals have mixed, so the interface isn't abrupt: the barrier there is that of the mixed layer found, and not of the contact's own crystal and face, and the interface energy includes the heat of that reaction, as far as this thin cell and short search let it go", "the search could add or remove atoms at the chemical potentials given, as if from a reservoir, and the interface energy includes what that gained; had the two crystals been their only source, with pure elements left over, the same cells would give −1.01 J/m², or less if those elements reacted in turn"]}, "run_times": ["structure search with the learned potential PET-MAD, 2 runs (162 to 185 atoms): 767 to 782 s each on 16 vCPUs (AMD EPYC).", "r²SCAN relaxation in our DFT code, 2 runs (162 to 185 atoms): 366 to 374 s each on 16 vCPUs (AMD EPYC).", "r²SCAN single point in our DFT code (185 atoms): 453 s on 60 vCPUs (Intel Xeon).", "r²SCAN single point in our DFT code (162 atoms): 195 s on 16 vCPUs (Intel Xeon)."]}